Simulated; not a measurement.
{"formula": "AgZnF3", "space_group": "P4/mbm", "property": "orbital make-up of the electronic states", "method": {"name": "r²SCAN, with Löwdin's projections of the states", "program": "our DFT code", "known_error": "In our tests on 61 crystals, our DFT code and VASP agreed within 0.05 eV on a centre and 1 point on a share nine times in ten, but another choice of orbitals often changes a share by 10 to 60% of itself, and typically moves a centre by 0.1 eV, or by 0.3 for an early metal's d and 0.7 for a metal's p."}, "notes": ["Our DFT code projects the states on free atoms' orbitals, made orthogonal by Löwdin's method, and our own script averages over energy, so counts and shares are approximate.", "A shell's centre is the mean energy of the middle 80% of its filled states, over all its element's atoms, and its marks are the means around their 10% and 90% points. Its count includes its share of the bonds, so a formally empty shell has one too.", "What a shell has below the lowest energy that is counted, as in the 2s bands of N, O and F, is left out, so its count can be short.", "In our tests against measurement (in arXiv:1505.05245 and arXiv:2007.11150), r²SCAN put the d states of Zn and Cd 1.6 to 3.2 eV too high.", "Energies are from the valence-band top, and states are counted down to −12 eV, or −17 for Zn 3d. A shell may have gaps between its marks, so its centre is a mean and needn't be a level. Weight in a distant band can pull a mark far out, and the centre too.", "The shares of the highest filled and the lowest empty state are means over any states that are degenerate with them. Those within 0.3 eV can differ, since a flatter band nearby can outweigh that state.", "The remaining notes are on the crystal's structure and ground state.", "r²SCAN puts Cu's and Ag's filled d levels too high, so such a compound's gap is typically 1 to 2 eV too narrow, and can close."], "caution": "Some of these results are doubtful; see the notes after them.", "structure": {"cell": {"a": 5.537, "c": 4.037}, "sites": [["Ag", "2c", 0, 0.5, 0.5], ["Zn", "2a", 0, 0, 0], ["F", "2b", 0, 0, 0.5], ["F", "4g", 0.1852, 0.6852, 0]], "relaxed_in": "r²SCAN", "starting_structure": "a calculated one from the Alexandria database"}, "values": {"filled_shells": {"Ag 4d": {"electrons_per_atom": 10.0, "centre_eV": -0.83, "lower_mark_eV": -2.2, "upper_mark_eV": -0.3}, "Zn 3d": {"electrons_per_atom": 10.0, "centre_eV": -4.06, "lower_mark_eV": -5.8, "upper_mark_eV": -2.2}, "F 2p": {"electrons_per_atom": 5.8, "centre_eV": -3.92, "lower_mark_eV": -6.0, "upper_mark_eV": -1.7}}, "shares_within_0.3_eV_of_the_valence_band_top_percent": {"Ag 4d": 79, "F 2p": 20, "the rest": 1}, "shares_within_0.3_eV_of_the_conduction_band_bottom_percent": {"F 2p": 3, "Ag 4d": 2, "the rest": 96}, "shares_of_the_highest_filled_state_percent": {"Ag 4d": 76, "F 2p": 23}, "shares_of_the_lowest_empty_state_percent": {"Ag 4d": 2, "the rest": 98}}, "ground_state": {"method": "r²SCAN", "program": "our DFT code", "energy_above_hull_meV_per_atom": 0, "magnetic_order": "none"}, "notes_on_the_results": {"notes": ["The rest of the states lies in shells that aren't named, such as most elements' outer s, or in no orbital, as between the atoms. At the conduction-band bottom it is so large that the named shells are a poor description. Most metals' empty p shells aren't projected on, so their neighbours' counts and shares take in part of that weight."]}, "run_times": {"this_property": ["Our DFT code, r²SCAN single point with density of states (10 atoms, 150 k-points, 1,400-point k-mesh for the density of states): 10 s on 16 vCPUs (AMD EPYC)."]}}